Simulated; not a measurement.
{"formula": "HfTi3Cu2", "space_group": "P4mm", "property": "optical response and colour of a metal", "method": {"name": "r²SCAN", "program": "dft", "known_error": "In our tests on 21 metals, its reflectance near 633 nm missed the measured one by 4 percentage points in the median, but by 19 to 28 in copper, TiN and AuAl₂, and in an earlier test by 38 in VN."}, "notes": ["The spectrum is that of independent particles, without local fields or spin–orbit coupling. The free electrons' damping isn't calculated, but taken as 0.1 eV. The transitions between bands are smeared by 0.1 eV, and their lifetimes, which would smooth peaks and dips, are left out.", "A reflectance is a flat surface's at normal incidence, and the colour is that of its mirror reflection in daylight. They and ε are means over polarisations. The film is free-standing and has that mean ε, and the sunlight is AM1.5G. The sphere is far smaller than the wavelength, and a value for a range is a mean over photon energy. The dip is the lowest clear local minimum from 390 to 750 nm, and its place is only rough.", "r²SCAN puts the filled d bands of Cu too high, so any transitions from them begin too low, in a true metal by some tenths of an eV.", "The lowest plasmon is taken as the first energy at which ε₁ rises through zero with an ε₂ under 2, or under 5 if that zero is sharp. The strongest peak of energy loss can lie far higher. Over 8 eV ε₁ often grazes zero, so the plasmon can be many eV wide, and another zero could have counted. Its energy hasn't been tested against measurement."], "structure": {"cell": {"a": 3.002, "c": 10.66}, "sites": [["Hf", "1a", 0, 0, 0], ["Ti", "1a", 0, 0, 0.3281], ["Ti", "1b", 0.5, 0.5, 0.4986], ["Ti", "1b", 0.5, 0.5, 0.8091], ["Cu", "1a", 0, 0, 0.6528], ["Cu", "1b", 0.5, 0.5, 0.1798]], "relaxed_in": "r²SCAN", "starting_structure": "a calculated one from the Open Quantum Materials Database"}, "values": {"unscreened_plasma_energy_of_free_electrons_eV": 3.2, "least_unscreened_plasma_energy_over_polarisations_eV": 2.48, "polarisation_of_plasmon_and_onset": "across c", "lowest_plasmon_eV": 15.44, "interband_onset_eV": null, "reflectance_percent": {"450 nm": 58, "550 nm": 60, "633 nm": 60, "650 nm": 60}, "permittivity_at_633_nm": {"ε1": 0.31, "ε2": 29}, "dip_in_reflectance": {"wavelength_nm": 700, "reflectance_percent": 57}, "interband_ε2": {"0.5 eV": 60, "0.75 eV": 51, "1 eV": 40, "1.25 eV": 34, "1.5 eV": 29, "2 eV": 28, "3 eV": 12, "5 eV": 8.6}, "colour_CIELAB": {"L*": 82, "a*": -3, "b*": 2, "C*": 3}, "sunlight_absorbed_by_an_opaque_piece_percent": 40, "daylight_through_a_10_nm_film_percent": 16, "width_of_hyperbolic_range_eV": 0.0, "absorption_of_a_small_sphere_in_water_um2_per_um3": {"400 to 700 nm": 15, "700 to 1350 nm": 4.2}, "mean_interband_ε2_from_800_to_2500_nm": 42}, "ground_state": {"method": "r²SCAN", "program": "dft", "energy_above_hull_meV_per_atom": 14, "magnetic_order": "none"}, "notes_on_the_results": {"notes": ["The free electrons' plasma energy is 3.20 eV (3.5 across c and 2.5 along c). The plasmon is given for light polarised across c, where the crystal conducts best. That polarisation's ε₁ first rises through zero at 0.55 eV, but with an ε₂ of 46 that is too damped to count as a plasmon. The lowest zero that is sharp, or has little loss, is the plasmon at 15.44 eV.", "Up to 8 eV, the mean ε₂ of the transitions between bands has a local peak of 12 at 3.9 eV. For light polarised across c, the ε₂ of the transitions between bands is already over 1 at 0.3 eV, the lowest energy that is looked at, so no onset is given. A clear window, in which it stays under 1 just above the plasmon, is looked for only where the plasmon lies under 5 eV.", "At 633 nm, by axis, ε is 3.8 + 31i across c and −6.8 + 23i along c. Depending on the polarisation, it reflects 59% across c and 62% along c, a contrast of 3 points.", "The absorption of a small sphere of it in water has no strong, clear peak between 0.5 and 5 eV, but rises to 62 μm² per μm³ by 5 eV. The sphere's plasmon needs ε₁ near −3.5 and a small ε₂.", "From 1.27 eV to 2.10 eV, ε₁ is negative for one polarisation and positive for another, and that is the widest of several such stretches. But to count as hyperbolic it has to be larger in size than ε₂ in both, and no such range is 0.05 eV wide. Within that stretch it comes nearest at 1.48 eV, where ε is 7.9 + 28i across c and −8.6 + 31i along c."]}, "run_times": {"this_property": ["r²SCAN single point with independent-particle optics (6 atoms, 588 k-points, 147-point k-mesh for the optics, 101 bands, k·p interpolation between the k-points): 44 s on 4 vCPUs (AMD EPYC)."]}}